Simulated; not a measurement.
{"formula": "NiRhPtAl", "space_group": "I-4m2", "property": "Bader charges", "method": {"name": "r²SCAN, with Bader's analysis of the density", "program": "our DFT code", "known_error": "In our tests on over 100 crystals, our DFT code's and VASP's mean charges of an element differed by 0.01 e in the median, and by about 0.3 e at most, in perchlorates, where our DFT code's match a calculation with all the electrons."}, "notes": ["A Bader charge is not an oxidation state: in a salt it's usually smaller, and in an alloy it also counts how the atoms share the space.", "Our own script averages the atoms' charges, and gives any maximum of the density on a bond between two like atoms of a non-metal or metalloid to those atoms.", "Electrons between the atoms, as in an electride, count as an atom's unless the density has a maximum there.", "The values leave out spin–orbit coupling.", "The remaining notes are on the crystal's structure and ground state.", "r²SCAN can give a metal moments that are too large, or that the real one lacks, and can choose the wrong order."], "structure": {"cell": {"a": 3.965, "c": 6.749}, "sites": [["Ni", "2a", 0, 0, 0], ["Rh", "2c", 0, 0.5, 0.25], ["Pt", "2d", 0, 0.5, 0.75], ["Al", "2b", 0, 0, 0.5]], "relaxed_in": "r²SCAN", "starting_structure": "a calculated one from the Alexandria database"}, "values": {"mean_charges_e": {"Ni": 0.26, "Rh": -0.86, "Pt": -1.5, "Al": 2.1}, "mean_basin_volumes_Å3": {"Ni": 10.5, "Rh": 17.2, "Pt": 20.4, "Al": 5.1}}, "ground_state": {"method": "r²SCAN", "program": "our DFT code", "energy_above_hull_meV_per_atom": 27, "magnetic_order": "ferromagnetic"}, "notes_on_the_results": {"notes": ["The remaining notes are on the crystal's structure and ground state.", "The crystal's relaxation began in space group F-43m with 4 atoms in the primitive cell, and didn't keep that symmetry."]}, "run_times": {"this_property": ["Our DFT code, r²SCAN single point with Bader charges (16 atoms, 1,024 k-points, spin-polarised): 2.0 min on 16 vCPUs (AMD EPYC)."]}}